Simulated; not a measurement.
{"formula": "Ag3ZnF7", "space_group": "Cm", "property": "electric field gradients and quadrupole couplings", "method": {"name": "r²SCAN", "program": "dft", "known_error": "In our tests on 74 crystals, none a known magnet or with a U, 83 quadrupole couplings lay typically 10% from the measured ones, but small ones can be far off, and in four salts with nearly degenerate d orbitals Fe's Mössbauer splittings were mostly 1.6 to 3 times too large."}, "notes": ["The gradients are for atoms at rest. Vzz is the tensor's principal value of largest size. A coupling is the size of eQVzz/h, for the isotope's tabulated quadrupole moment Q (Stone, IAEA, INDC(NDS)-0833, 2021). A site's number counts its element's sites in the structure's order.", "The gradients are those of the magnetic state, whose order, uneven filling of the orbitals or slight distortion can give a site a gradient or an asymmetry that the structure's symmetry forbids. Where it makes a site's atoms differ, the largest is given. An NQR line leaves out the hyperfine field of that order, which would split it.", "The remaining notes are on the crystal's structure and ground state.", "r²SCAN can choose the wrong magnetic order, or give one to a crystal that really has none."], "caution": "Some of these results are doubtful; see the notes after them.", "values": {"sites": {"Ag1": {"Vzz_1e21_V_per_m2": 5.44, "asymmetry": 0.97}, "Ag2": {"Vzz_1e21_V_per_m2": -15.7, "asymmetry": 0.92}, "Zn": {"Vzz_1e21_V_per_m2": 3.55, "asymmetry": 0.1, "Vzz_axis": "at 68° to its shortest bond (to F)", "isotope": "67Zn", "quadrupole_coupling_size_MHz": 10.5, "highest_NQR_line_MHz": 3.13}, "F1": {"Vzz_1e21_V_per_m2": -4.63, "asymmetry": 0.32}, "F2": {"Vzz_1e21_V_per_m2": 3.02, "asymmetry": 0.92}, "F3": {"Vzz_1e21_V_per_m2": 16.2, "asymmetry": 0.42}, "F4": {"Vzz_1e21_V_per_m2": 9.74, "asymmetry": 0.67}, "F5": {"Vzz_1e21_V_per_m2": 9.15, "asymmetry": 0.64}}}, "structure": {"cell": {"a": 7.563, "b": 7.767, "c": 5.572, "beta": 114.2}, "sites": [["Ag", "2a", 0, 0, 0], ["Ag", "4b", 0.0077, 0.2745, 0.5018], ["Zn", "2a", 0.5036, 0, 0.9999], ["F", "2a", 0.3341, 0, 0.1947], ["F", "2a", 0.6621, 0, 0.778], ["F", "2a", 0.9959, 0, 0.4585], ["F", "4b", 0.1429, 0.3019, 0.2446], ["F", "4b", 0.3713, 0.2045, 0.7591]], "relaxed_in": "r²SCAN", "starting_structure": "a calculated one from the Alexandria database"}, "ground_state": {"method": "r²SCAN", "program": "dft", "energy_above_hull_meV_per_atom": 63, "magnetic_order": "antiferromagnetic"}, "notes_on_the_results": {"notes": ["Where the asymmetry is near 1, Vzz's sign and axis say little.", "The remaining notes are on the crystal's structure and ground state.", "Started from a learned potential's guess instead, DFT relaxes the crystal into another form, with space group P-1 and 13.65 Å³ per atom, which is 5 meV per atom lower.", "Without a U, the gap in r²SCAN of a compound with moments on an open d shell can be several times too narrow."]}, "run_times": {"this_property": ["r²SCAN single point with electric field gradients (11 atoms, 640 k-points, spin-polarised): 1.9 min on 16 vCPUs (AMD EPYC)."]}}